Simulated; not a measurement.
{"fragment": "CH3O", "formula": "CH3O", "face": "NiSi(111)", "about": "Part of a network of reactions for the thermal atomic layer deposition of NiSi on itself. The slab was cut from the crystal at rev-vdW-DF2's lattice (a = 5.156, b = 3.364, c = 5.600 Å), and is 8.2 Å thick, with its lowest 57% of atoms held and Ni and Si outermost. In rev-vdW-DF2 it had the lowest surface energy, by only 1 to 3%, of 39 endings of 9 low-index faces that aren't polar, each in its smallest cell, at chemical potentials midway between those of the film's equilibria with its two neighbouring solids. In rev-vdW-DF2's tests of this slab with Cl, CO and an adatom, a finer k-mesh than the energies' moved an energy of adsorption by up to 0.01 eV (0.8%), a wider cell (where the site was the same) by 0.009 eV (0.7%), and more held layers by 0.03 eV (2.3%), where the percentages are of those energies' mean size.", "method": "Plane-wave PAW DFT. rev-vdW-DF2 made the structures and vibrations, from starts that learned potentials proposed, and r²SCAN+rVV10, optB88-vdW and RPBE are single points on those structures. optB88-vdW is close kin to rev-vdW-DF2, so their agreement shows little, and RPBE has no dispersion, so it binds large fragments too weakly. A star marks what is adsorbed. Each fragment is alone in its cell on a clean face, where a film that grows is crowded and rough. Energies are electronic, with no zero-point energy unless they say so. The slab is Ni42Si48, with its lowest 51 atoms held, in a cell of 1.16 nm² by 25 Å, with a dipole correction. Its k-mesh is 2×2 shifted for structures and 3×3 shifted for energies, which are extrapolated from a Gaussian smearing of 0.2 eV. Each energy had a search for lower electronic states. rev-vdW-DF2's also tested for a magnet, and the other methods have spin only where it found one. Free molecules and solids were relaxed in rev-vdW-DF2 too, in cells and meshes of their own, and each method has one cutoff for them and the slab. Atoms count as bonded within 1.22 times the sum of their covalent radii plus 0.1 Å, and hollows of different stacking aren't told apart. Wavenumbers are with the slab held still, so by the reduced mass the stretch of a bond to one of its atoms is too low, by up to about half where that atom is much the lighter.", "search": "The learned potential PET-MAD relaxed 40 starts, which were made by docking it at random sites. It then tried 16 changes to the lowest. Another learned potential relaxed 96 more starts. DFT relaxed 5 of the proposed structures.", "known_errors": ["Against 9 binding energies of H, O and small molecules on Ru, Rh and Ir, derived from measurements, the mean absolute error was 0.33 eV (29% of the mean size) in rev-vdW-DF2, 0.49 (43%) in r²SCAN+rVV10, 0.33 (29%) in optB88-vdW and 0.29 (25%) in RPBE. In rev-vdW-DF2, all of them were too strong. RPBE's error is mostly that of NH₃ and two alkanes, which it binds too weakly or not at all. In rev-vdW-DF2, 7 differences between them of over 0.2 eV (0.61 on average) were 25% off, and 100% had the right sign. So rev-vdW-DF2 missed our pass mark (0.2 eV and 25%, with differences under 50% off and 85% right in sign). Trends between faces are barely tested. No measured case had a halogen, a precursor or a large ligand, or was on Mo or a compound.", "A random 75 early fragments were searched again, about three times as hard and from another seed. In rev-vdW-DF2 that found a state over 0.1 eV lower (3% of a mean formation energy) in 6 of them, by at most 0.8 eV. The larger ones among them had had about 50 to 65 starts on PET-MAD, where later ones have 112."], "first_starts_that_became_something_else_on_PET-MAD": {"HCHO* + H*": 1}, "formation_energy_eV": {"reaction": "CH4(g) + H2O(g) → CH3O* + 1.5 H2(g)", "rev-vdW-DF2": -0.37, "r²SCAN+rVV10": -0.44, "optB88-vdW": -0.48, "RPBE": 0.23, "range": "0.71 eV, 187% of their mean size (0.11 eV without RPBE)", "signs": "differ, but only by RPBE's"}, "in_rev-vdW-DF2": {"bonded": "O to 1 Si", "bonds_to_the_slab_Å": {"O5–Si(s)": [1.65]}, "own_bonds_Å": {"C1–H2": 1.1, "C1–H3": 1.1, "C1–H4": 1.1, "C1–O5": 1.43}, "bader_charge_e": -0.81, "bader_charges_e": {"C1": 0.49, "H2": 0.01, "H3": 0.01, "H4": 0.03, "O5": -1.35}, "work_function_eV": {"clean": 4.92, "with_it": 4.67}, "largest_move_of_a_slab_atom_Å": 0.1, "poses_and_their_eV_above_it_on_the_structures_mesh": [["O to 1 Si", 0.0], ["O to 2 Si", 0.39]], "structure_Å": "C1 0.00 0.00 2.53; H2 0.97 0.50 2.63; H3 -0.75 0.73 2.19; H4 -0.31 -0.40 3.50; O5 0.08 -1.10 1.62; Si(s) 0.58 -1.06 0.04"}, "run_times": ["a search for a fragment's poses with the learned potential PET-MAD (95 atoms): 222 s on 16 vCPUs (AMD EPYC).", "relaxations with a learned potential, and not DFT (95 atoms): 13 s on one shared H100.", "rev-vdW-DF2 relaxation of a slab, 6 runs (90 to 95 atoms): 40 to 345 s each on 16 vCPUs (AMD EPYC).", "rev-vdW-DF2 single point on a slab, with a search for lower electronic states, 3 runs (90 to 95 atoms): 27 to 358 s each on 16 vCPUs (AMD EPYC).", "r²SCAN+rVV10 single point on a slab, with a search for lower electronic states, 2 runs (90 to 95 atoms): 126 to 153 s each on 16 vCPUs (AMD EPYC).", "optB88-vdW single point on a slab, with a search for lower electronic states, 2 runs (90 to 95 atoms): 44 to 89 s each on 16 vCPUs (AMD EPYC).", "RPBE single point on a slab, with a search for lower electronic states, 2 runs (90 to 95 atoms): 29 to 62 s each on 16 vCPUs (AMD EPYC).", "rev-vdW-DF2 force constants of an adsorbate by finite differences in the DFT code (95 atoms): 622 s on 16 vCPUs (AMD EPYC)."]}